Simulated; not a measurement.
{"formula": "ZrN", "space_group": "Fm-3m", "property": "the elastic constants, and the bulk, shear and Young's moduli", "method": {"name": "small strains, starting from the crystal as relaxed in OFR2", "program": "VASP 6.6.1", "run_in": "OFR2", "as_run": ["VASP strained the relaxed crystal, in OFR2."], "in_general": "The cell is strained slightly along each independent direction, its atoms are relaxed, and the elastic constants are read from the stresses, in the ground state's own method and magnetic order. The moduli are Hill's means for a dense polycrystal at 0 K. They say how a perfect crystal gives at first, and nothing of when it yields or breaks. Our DFT code, VASP or ABINIT gives the forces and stresses, and our own scripts fit the constants to them. Outside our DFT code they also relax the atoms, and they correct VASP's stress for its cutoff."}, "notes": ["VASP strained the relaxed crystal, in OFR2."], "structure": {"cell": {"a": 4.574}, "sites": [["Zr", "4a", 0, 0, 0], ["N", "4b", 0.5, 0.5, 0.5]], "relaxed_in": "OFR2", "starting_structure": "a measured one from the Crystallography Open Database"}, "values": {"bulk_modulus_in_GPa": 255, "shear_modulus_in_GPa": 158, "Young's_modulus_in_GPa": 394}, "notes_on_the_results": {"notes": ["Elastic constants in GPa (atoms relaxed under strains of about 2%): C₁₁ = 561, C₁₂ = 102, C₄₄ = 123.", "A polycrystal, by Hill's mean: bulk modulus 255 GPa, shear modulus 158 GPa, Young's modulus 394 GPa, Poisson's ratio 0.24."]}, "run_times": {"this_calculation": ["The learned potential PET-OMat, finite-difference Hessian to precondition DFT's relaxation, 2 runs (2 atoms): 1 s each on 4 vCPUs (AMD EPYC).", "VASP, OFR2 relaxation in a fixed cell for the elastic constants, 2 runs (2 atoms, 25×25×25 k-mesh, 1 step): 12 min each on 16 vCPUs (Intel Xeon).", "Together these used 6.5 vCPU-hours."]}}